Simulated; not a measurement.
{"material": "amorphous SiO₂/largely crystalline HfO₂ with an oxide layer of 75% W and 25% Sr", "family": "dipole layers between amorphous silica and largely crystalline hafnia", "design": {"dopant": "W", "codopant": "Sr", "share": 25}, "added_cations_1e14_per_cm2": {"Sr": 1.81, "W": 5.44}, "method": "Learned potentials made this structure. NEP89 quenched the two films, and PET-MAD relaxed them, and then, with every mass set to 25 u, melted the middle of the stack at 5000 K, held it at 3200 K for 4.5 ps, cooled it to 1400 K in 9 ps and then to 100 K, and relaxed it. r²SCAN at 500 eV (PAW, Γ point, dipole correction) then relaxed it for up to 12 steps, towards 0.12 eV/Å. Atoms tagged 0 stayed where the potentials put them, and those tagged 2 moved as one body. The undoped stacks' and crystalline oxides' values were calculated beforehand in the DFT code, with the same PAW files. A threshold shift is the vacuum step of a blank, which is the same stack with a layer of HfO₂, less this stack's.", "check_against_measurements": "This method missed its check: for six elements, differences between mean shifts were 0.32 V off, where 0.25 was allowed and predicting no change gives 0.44. That supports a large change's direction, and not its size. The other quantities are unchecked. Measured with Sr alone, in other stacks: the most negative of five caps of unknown dose (Kirsch et al., Applied Physics Letters, 2008), whose shifts were 0.25 to 0.6 V in size (Sivasubramani et al., VLSI Symposium 2007). No measured shift was compared for W.", "limits": "There is no silicon channel, gate metal or fixed charge, and the layer was put at the interface by hand. The potentials have no explicit long-range electrostatics. PET-MAD's energies favour large dipoles more than r²SCAN's do, so it probably exaggerates differences between layers. The slab's free faces can set its gap. The melt's height is fixed by an assumed volume for each oxide, which the added thickness mostly repeats.", "note": "This is one small glass. Its step scatters from glass to glass by 0.6 to 1.2 V, depending on the layer, so only the mean of many is a prediction. A state's shares are as the DFT code divides it among the atoms, and another division would give other shares.", "zero_of_the_shifts": "The blank only adds HfO₂ to HfO₂, which should shift nothing, yet its vacuum step lies 0.26 ± 0.05 V from that of the stack with no layer, for an unknown cause. So the zero of these shifts is unsure by about that much, and those from the blank were mostly more negative than the measured ones.", "threshold_shift_of_all_cells_V": {"mean": -0.501, "standard_error": 0.077, "cells": 128, "mean_from_the_stack_with_no_layer": -0.236}, "r2SCAN": {"vacuum_step_hafnia_less_silica_eV": -1.024, "slab_gap_eV": 3.118, "highest_filled_state_shares": {"Si": 0.0, "O": 0.95, "Hf": 0.04, "Sr": 0.0, "W": 0.0}, "lowest_empty_state_shares": {"Si": 0.0, "O": 0.39, "Hf": 0.06, "Sr": 0.0, "W": 0.55}, "threshold_shift_V": -1.068, "largest_force_left_eV_per_angstrom": 0.083, "dopants": {"Sr": {"effective_coordination_number": 5.01, "oxygen_bond_angstrom": 2.539, "share_of_its_oxygens_on_Si": 0.45, "share_of_its_oxygens_on_Hf": 0.18}, "W": {"effective_coordination_number": 4.49, "oxygen_bond_angstrom": 1.826, "share_of_its_oxygens_on_Si": 0.11, "share_of_its_oxygens_on_Hf": 0.67}}, "Si_O_Si_bridges": 45, "oxygens_on_one_Si": 6, "O_O_bonds": 0}, "structure_from_the_learned_potentials": {"cell_angstrom": [10.5, 10.5, 31.0], "elements": "Si O Si Si Si O O O O Si O O Si O O O O O Si O O Si O O Si Si O Si O Si O O O O Si O O Si O Si O O O Si Si O Si Si Si O Si O O O Si O O O O O O O O Si O O O O O Si O O O Hf Hf Hf Hf Hf Hf O Hf O Hf O O O O O Hf Hf O O O O Hf O O O Hf O O O O O Hf O O O O Hf Hf Hf Hf O O O O O O O O Hf O Hf O O O Hf O O O O Hf O O O O Hf O Hf O O Hf O O Sr O O O O O O W O O O O O O O O O W W W O O W O O Sr W", "tags": "1111011000111011111000110010011000100100011110010011110001100100001101111212212111112121222112222111121212112122121122111121122111221122222212221111111111111111111111111111", "positions_angstrom": [[8.973, 8.612, 12.332], [9.473, 10.166, 12.271], [5.67, 6.712, 11.166], [2.323, 7.367, 9.79], [8.864, 7.868, 6.656], [10.235, 2.094, 12.193], [1.772, 6.168, 10.745], [5.533, 2.681, 6.994], [7.373, 4.471, 6.354], [2.384, 2.802, 9.209], [3.493, 9.636, 13.052], [9.312, 3.919, 10.643], [5.048, 4.858, 13.119], [10.433, 10.126, 8.884], [4.661, 10.054, 10.681], [8.813, 1.17, 10.127], [9.042, 8.144, 10.726], [3.268, 1.707, 10.001], [7.998, 7.455, 9.718], [9.747, 3.645, 5.705], [7.304, 3.575, 8.798], [9.928, 2.061, 6.085], [6.106, 6.034, 12.592], [1.071, 7.927, 15.548], [4.35, 5.27, 9.113], [6.373, 3.944, 7.504], [1.934, 6.602, 13.387], [0.784, 9.171, 7.872], [3.167, 4.187, 8.994], [2.098, 5.523, 12.203], [0.965, 4.348, 12.38], [6.188, 0.344, 5.975], [8.029, 0.079, 7.82], [1.421, 7.861, 8.558], [0.162, 3.384, 11.337], [2.064, 2.247, 7.746], [4.922, 0.519, 8.327], [6.106, 2.017, 12.193], [10.311, 8.581, 6.735], [8.949, 4.845, 6.486], [3.718, 6.763, 9.193], [2.432, 8.708, 10.703], [7.538, 8.478, 12.949], [8.548, 4.483, 9.354], [4.684, 0.938, 9.874], [1.906, 10.106, 7.189], [2.13, 1.106, 6.612], [9.018, 1.098, 11.75], [5.07, 1.144, 6.827], [5.334, 5.141, 7.845], [3.736, 9.098, 11.56], [4.484, 7.662, 11.79], [5.772, 1.9, 10.595], [8.002, 5.865, 9.918], [7.746, 10.481, 6.214], [3.649, 1.097, 6.029], [9.071, 6.394, 5.981], [5.278, 5.308, 10.424], [5.781, 3.471, 12.815], [9.815, 1.931, 7.714], [0.899, 1.515, 5.614], [5.168, 0.997, 13.003], [9.45, 4.824, 8.043], [9.256, 0.728, 8.653], [8.181, 7.773, 8.141], [7.981, 8.925, 5.775], [3.569, 4.869, 12.386], [7.656, 1.652, 12.413], [8.751, 1.072, 5.497], [0.599, 7.076, 14.211], [6.481, 7.747, 10.24], [1.085, 3.035, 10.079], [3.67, 7.094, 16.285], [6.995, 9.144, 25.074], [5.28, 7.434, 20.032], [8.745, 6.56, 23.975], [5.243, 1.308, 23.972], [3.165, 3.655, 21.655], [5.243, 6.558, 23.976], [8.241, 3.652, 21.113], [6.692, 4.905, 21.452], [5.096, 2.027, 17.532], [8.862, 1.958, 20.062], [3.164, 2.188, 14.503], [1.742, 10.439, 25.443], [9.045, 7.914, 18.246], [10.498, 5.151, 23.495], [1.723, 5.087, 21.45], [10.494, 9.147, 25.074], [1.743, 6.558, 23.979], [10.49, 10.401, 23.49], [2.257, 1.811, 21.823], [0.042, 2.906, 20.38], [3.492, 10.396, 23.488], [10.494, 3.894, 25.076], [6.995, 2.421, 23.684], [1.741, 2.745, 25.5], [3.361, 6.986, 19.846], [10.457, 6.719, 16.914], [2.169, 2.121, 17.334], [1.23, 5.274, 17.501], [8.745, 7.996, 25.502], [1.271, 7.709, 18.31], [5.243, 10.437, 25.445], [6.804, 10.346, 21.322], [10.495, 7.677, 23.684], [8.439, 1.021, 21.772], [8.834, 5.468, 17.361], [8.742, 10.437, 25.449], [3.557, 0.278, 21.277], [8.745, 1.309, 23.974], [3.494, 9.144, 25.073], [8.692, 7.216, 20.214], [1.744, 7.998, 25.503], [5.259, 1.137, 21.92], [7.334, 9.93, 16.559], [6.996, 10.394, 23.489], [3.493, 7.67, 23.687], [7.49, 8.544, 20.977], [7.018, 6.071, 19.849], [4.921, 9.33, 20.786], [5.773, 0.078, 17.82], [10.493, 2.429, 23.681], [1.843, 5.834, 19.372], [8.732, 6.102, 21.913], [6.995, 7.671, 23.685], [8.741, 5.187, 25.446], [2.521, 8.863, 16.825], [10.405, 8.29, 20.532], [2.009, 9.876, 20.318], [5.244, 2.745, 25.498], [3.49, 5.144, 23.493], [10.154, 4.55, 21.406], [5.149, 0.219, 15.547], [6.991, 5.145, 23.49], [3.493, 2.422, 23.685], [5.242, 5.186, 25.448], [3.492, 3.893, 25.076], [8.745, 2.745, 25.502], [1.741, 1.31, 23.971], [9.868, 0.244, 19.467], [5.244, 7.996, 25.499], [6.994, 3.893, 25.074], [1.744, 5.188, 25.455], [8.903, 7.791, 15.799], [5.638, 8.107, 14.069], [6.9, 0.662, 19.466], [3.685, 1.472, 19.602], [5.067, 3.809, 21.326], [6.374, 7.11, 16.181], [6.413, 8.501, 18.471], [4.066, 9.623, 17.817], [3.87, 0.591, 14.368], [6.437, 4.378, 16.416], [2.605, 10.16, 15.321], [0.042, 5.775, 15.018], [5.404, 6.525, 21.849], [1.098, 10.026, 17.644], [10.153, 7.801, 13.136], [10.291, 5.759, 19.832], [2.988, 4.005, 19.509], [4.815, 5.341, 14.629], [3.535, 2.666, 18.231], [0.608, 9.471, 19.339], [7.617, 8.21, 16.977], [3.746, 4.259, 16.948], [8.159, 2.813, 18.286], [8.104, 3.926, 16.89], [9.119, 3.239, 15.647], [5.128, 6.078, 18.268], [1.231, 3.646, 15.503], [4.81, 5.708, 16.584]]}, "structure_after_r2SCAN": {"cell_angstrom": [10.5, 10.5, 31.0], "elements": "Si O Si Si Si O O O O Si O O Si O O O O O Si O O Si O O Si Si O Si O Si O O O O Si O O Si O Si O O O Si Si O Si Si Si O Si O O O Si O O O O O O O O Si O O O O O Si O O O Hf Hf Hf Hf Hf Hf O Hf O Hf O O O O O Hf Hf O O O O Hf O O O Hf O O O O O Hf O O O O Hf Hf Hf Hf O O O O O O O O Hf O Hf O O O Hf O O O O Hf O O O O Hf O Hf O O Hf O O Sr O O O O O O W O O O O O O O O O W W W O O W O O Sr W", "tags": "1111011000111011111000110010011000100100011110010011110001100100001101111212212111112121222112222111121212112122121122111121122111221122222212221111111111111111111111111111", "positions_angstrom": [[8.87, 8.575, 12.305], [9.376, 10.127, 12.321], [5.658, 6.674, 11.202], [2.312, 7.35, 9.789], [8.864, 7.868, 6.656], [10.198, 2.035, 12.18], [1.732, 6.161, 10.738], [5.533, 2.681, 6.994], [7.373, 4.471, 6.354], [2.384, 2.802, 9.209], [3.462, 9.578, 13.059], [9.285, 3.86, 10.624], [4.93, 4.815, 13.144], [10.433, 10.126, 8.884], [4.63, 10.022, 10.675], [8.78, 1.13, 10.134], [9.003, 8.166, 10.697], [3.256, 1.694, 9.997], [7.971, 7.44, 9.708], [9.747, 3.645, 5.705], [7.304, 3.575, 8.798], [9.928, 2.061, 6.085], [6.018, 5.979, 12.647], [0.761, 7.81, 15.554], [4.35, 5.27, 9.113], [6.373, 3.944, 7.504], [1.773, 6.54, 13.405], [0.784, 9.171, 7.872], [3.167, 4.187, 8.994], [2.01, 5.498, 12.2], [0.894, 4.311, 12.352], [6.188, 0.344, 5.975], [8.029, 0.079, 7.82], [1.421, 7.861, 8.558], [0.127, 3.323, 11.32], [2.064, 2.247, 7.746], [4.922, 0.519, 8.327], [6.034, 1.972, 12.263], [10.311, 8.581, 6.735], [8.949, 4.845, 6.486], [3.718, 6.763, 9.193], [2.414, 8.681, 10.713], [7.396, 8.432, 12.826], [8.548, 4.475, 9.35], [4.667, 0.913, 9.882], [1.906, 10.106, 7.189], [2.13, 1.106, 6.612], [8.953, 1.06, 11.763], [5.07, 1.144, 6.827], [5.334, 5.141, 7.845], [3.721, 9.063, 11.564], [4.469, 7.634, 11.798], [5.731, 1.856, 10.657], [8.035, 5.857, 9.941], [7.746, 10.481, 6.214], [3.649, 1.097, 6.029], [9.071, 6.394, 5.981], [5.271, 5.282, 10.431], [5.688, 3.435, 12.862], [9.815, 1.931, 7.714], [0.899, 1.515, 5.614], [5.094, 0.971, 13.103], [9.45, 4.824, 8.043], [9.256, 0.728, 8.653], [8.181, 7.773, 8.141], [7.981, 8.925, 5.775], [3.488, 4.855, 12.348], [7.6, 1.626, 12.445], [8.751, 1.072, 5.497], [0.399, 6.945, 14.205], [6.447, 7.685, 10.222], [1.072, 3.005, 10.071], [3.269, 6.896, 16.332], [6.537, 8.923, 25.137], [4.861, 7.245, 20.091], [8.287, 6.338, 24.038], [4.785, 1.087, 24.036], [2.748, 3.416, 21.704], [4.785, 6.336, 24.039], [7.817, 3.464, 21.141], [6.277, 4.72, 21.508], [4.782, 1.892, 17.715], [8.461, 1.758, 20.12], [2.9, 2.068, 14.48], [1.284, 10.218, 25.506], [8.73, 7.74, 18.304], [10.04, 4.93, 23.559], [1.302, 4.839, 21.504], [10.036, 8.925, 25.138], [1.285, 6.337, 24.042], [10.033, 10.179, 23.554], [1.804, 1.569, 21.9], [-0.363, 2.708, 20.451], [3.034, 10.174, 23.552], [10.036, 3.673, 25.14], [6.537, 2.2, 23.748], [1.284, 2.523, 25.563], [2.938, 6.796, 19.941], [10.145, 6.54, 16.908], [1.855, 1.934, 17.373], [0.83, 5.058, 17.554], [8.287, 7.774, 25.565], [0.898, 7.505, 18.328], [4.785, 10.215, 25.508], [6.37, 10.167, 21.39], [10.037, 7.456, 23.748], [8.012, 0.829, 21.83], [8.506, 5.3, 17.399], [8.284, 10.216, 25.512], [3.103, 0.053, 21.334], [8.287, 1.088, 24.037], [3.036, 8.923, 25.136], [8.283, 7.051, 20.286], [1.286, 7.777, 25.566], [4.794, 0.924, 21.984], [7.013, 9.712, 16.604], [6.538, 10.173, 23.552], [3.035, 7.449, 23.75], [7.097, 8.371, 21.079], [6.612, 5.898, 19.904], [4.506, 9.142, 20.811], [5.459, -0.074, 17.843], [10.036, 2.207, 23.745], [1.431, 5.646, 19.435], [8.285, 5.911, 21.968], [6.537, 7.45, 23.749], [8.283, 4.965, 25.509], [2.2, 8.73, 16.815], [10.008, 8.135, 20.571], [1.617, 9.678, 20.248], [4.786, 2.523, 25.562], [3.032, 4.922, 23.556], [9.726, 4.352, 21.46], [4.94, 0.259, 15.659], [6.534, 4.924, 23.554], [3.035, 2.2, 23.748], [4.784, 4.964, 25.512], [3.035, 3.672, 25.139], [8.288, 2.524, 25.565], [1.283, 1.089, 24.034], [9.479, 0.072, 19.441], [4.786, 7.774, 25.562], [6.536, 3.671, 25.137], [1.286, 4.966, 25.519], [8.53, 7.559, 15.84], [5.599, 8.068, 14.107], [6.525, 0.476, 19.529], [3.246, 1.347, 19.722], [4.651, 3.611, 21.415], [6.007, 6.941, 16.26], [6.094, 8.31, 18.549], [3.762, 9.468, 17.811], [3.714, 0.525, 14.396], [6.081, 4.198, 16.483], [2.486, 9.995, 15.307], [-0.166, 5.632, 14.99], [4.973, 6.33, 21.898], [0.714, 9.811, 17.605], [9.968, 7.692, 13.135], [9.887, 5.588, 19.918], [2.627, 3.87, 19.545], [4.589, 5.264, 14.644], [3.181, 2.506, 18.319], [0.187, 9.264, 19.309], [7.284, 8.003, 17.066], [3.409, 4.075, 16.96], [7.817, 2.622, 18.316], [7.756, 3.76, 16.937], [8.748, 3.094, 15.666], [4.722, 5.923, 18.308], [0.923, 3.447, 15.549], [4.447, 5.547, 16.617]]}, "run_times": ["melt and quench of 2 cells with the learned potential PET-MAD, 64 runs (172 atoms): 2,326 to 5,954 s each on 4 vCPUs (AMD EPYC, Intel Xeon).", "r²SCAN relaxation, 128 runs (172 atoms): 147 to 1,812 s each on 16 vCPUs (AMD EPYC, Intel Xeon).", "HSE06 single point, 4 runs (172 atoms): 486 to 867 s each on 16 vCPUs (AMD EPYC, Intel Xeon)."]}